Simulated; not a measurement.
{"formula": "Zr5AgIn3", "space_group": "P6_3/mcm", "property": "phonon-limited electrical resistivity", "method": {"name": "An attempt at harmonic phonons and their coupling to the electrons by linear response in r²SCAN, without spin–orbit coupling", "program": "dft", "known_error": "In our tests, several metals that have been made had an imaginary phonon in PBEsol, and of the 48 that didn't, three had one in r²SCAN."}, "structure": {"cell": {"a": 8.759, "c": 5.948}, "sites": [["Zr", "4d", "1/3", "2/3", 0], ["Zr", "6g", 0.2986, 0, 0.25], ["Ag", "2b", 0, 0, 0], ["In", "6g", 0.6355, 0, 0.25]], "relaxed_in": "r²SCAN", "starting_structure": "a calculated one from the Materials Project"}, "values": {"resistivity_300K_microohm_cm": null}, "ground_state": {"method": "r²SCAN", "program": "dft", "energy_above_hull_meV_per_atom": 30, "magnetic_order": "none"}, "notes_on_the_results": {"notes": ["No value is given. In r²SCAN it has an imaginary harmonic phonon, of 4.2i meV at q = (0.5, 0, 0) in the reciprocal axes of the cell that is given. The crystal may distort, or be held by its atoms' own motion, or the functional may be wrong. A mode this small can also come from too few k-points. In that phonon, Ag has 42% of the atoms' mean square displacement, Zr 40% and In 17%. That displacement is 100% in the plane of a and b. Of the mean square motion between Ag and its nearest neighbours (Zr and Ag), 4% is along the bonds and the rest across them."]}, "run_times": {"this_property": ["r²SCAN single point (18 atoms, 36 k-points): 13 s on 4 vCPUs (AMD EPYC).", "r²SCAN single point (18 atoms, 324 k-points): 8 s on 16 vCPUs (AMD EPYC).", "r²SCAN relaxation (18 atoms, 175 k-points, 2 steps): 9 s on 16 vCPUs (AMD EPYC).", "r²SCAN DFPT electron–phonon coupling with its ground state, Boltzmann resistivity and Eliashberg equations, stopped early after an imaginary phonon (18 atoms, 6×6×6 k-mesh, 2×2×2 q-mesh): 6.0 min on 60 vCPUs (AMD EPYC).", "Together these used 6.1 vCPU-hours."]}}